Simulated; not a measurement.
{"formula": "Sr3Cu2Fe2O5Se2", "space_group": "I4/mmm", "property": "magnetic ground state among collinear orders", "method": {"name": "r²SCAN", "program": "dft", "known_error": "On insulators without a U in our tests, it told rightly whether a magnet has a net moment or is an antiferromagnet in 124 of 135, missed measured ordered moments by 0.4 μB on average, and gave an order to 9 of 22 that really have none."}, "notes": ["The moments are spins alone, and a site's is that within a sphere whose radius is about 0.4 of its atom's shortest bond."], "caution": "Some of these results are doubtful; see the notes after them.", "structure": {"cell": {"a": 3.943, "c": 27.144}, "sites": [["Sr", "2a", 0, 0, 0], ["Sr", "4e", 0, 0, 0.1367], ["Cu", "4d", 0, 0.5, 0.25], ["Fe", "4e", 0, 0, 0.4311], ["O", "2b", 0, 0, 0.5], ["O", "8g", 0, 0.5, 0.0783], ["Se", "4e", 0, 0, 0.3064]], "relaxed_in": "r²SCAN", "starting_structure": "a calculated one from the Materials Project"}, "values": {"magnetic_order": "antiferromagnetic", "kind_of_order_is_decided_in_this_method": true, "net_moment_μB_per_formula_unit": 0.0, "site_moments_μB": {"Fe": [3.59, -3.59]}, "list_of_orders": [{"order": "the ground state's order (spins opposed in all of the Fe–Fe pairs at 3.80 Å, all at 3.96 Å and half at 10.17 Å)", "energy_meV_per_magnetic_atom": -356}, {"order": "spins opposed in none of the Fe–Fe pairs at 3.80 Å, all at 3.96 Å and half at 10.17 Å", "energy_meV_per_magnetic_atom": -251}, {"order": "spins opposed in all of the Fe–Fe pairs at 3.80 Å, half at 3.96 Å and half at 10.17 Å", "energy_meV_per_magnetic_atom": -251}, {"order": "spins opposed in all of the Fe–Fe pairs at 3.80 Å, none at 3.96 Å and all at 10.17 Å", "energy_meV_per_magnetic_atom": -136}, {"order": "parallel spins", "energy_meV_per_magnetic_atom": 0}]}, "ground_state": {"method": "r²SCAN", "program": "dft", "energy_above_hull_meV_per_atom": 0}, "notes_on_the_results": {"notes": ["By their coarse meshes of k-points, the list's energies can be several meV off.", "Spins are opposed in all of the Fe–Fe pairs at 3.74 Å and in all at 3.94 Å. The pairs that O bridges at over 140° are Fe–O–Fe at 3.74 Å (180°) and 3.94 Å (165°), all opposed.", "This is the lowest state found from 13 collinear starts. The list's distances and energies, per Fe, are from rougher runs with fewer k-points, on the structure relaxed from parallel spins. With the two compared states relaxed and with the full k-points, this state lies 367 meV per Fe below parallel spins. The list leaves out further states, from −135 up. In the list, the states at −136 and 0 are metals.", "Without a U, the gap in r²SCAN of a compound with moments on an open d shell can be several times too narrow."]}}